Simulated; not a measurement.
{"material": "amorphous Ga₁O₁.₂₉N₀.₁₄ on GaAs", "family": "amorphous insulators on silicon, germanium and other cubic channels", "design": {"channel": "GaAs", "host": "Ga", "guest": null, "share": 0.2, "nitrogen": 0.1}, "what": "band alignment of amorphous Ga₁O₁.₂₉N₀.₁₄ and GaAs(001), as the mean of 10 stacks", "method": "A stack is periodic, with two abrupt interfaces on GaAs(001), and has no native oxide, interlayer, hydrogen or fixed charge. Both of the channel's faces end in Ga. The insulator has just enough extra anions to take the electrons of the faces' cut bonds. The insulator was melted and quenched between the faces by the learned potential PET-MAD, with every mass set to 25 u, under restraints that keep the channel whole, its back bonds free of anions, the anions apart and the film unpolarised. Then r²SCAN relaxed it for up to about eight steps at one k-point, with the channel's inner planes held, and lined up the two sides by the potentials at their atoms. The insulator's edges are medians over 6 cells of the glass alone, which PET-MAD quenched and r²SCAN relaxed. They are from PBE0 with 1/ε∞ of exact exchange, in one snapshot of PET-MAD's zero-point and 300 K vibrations. The channel's edges are HSE06's at r²SCAN's lattice, with the valence edge raised as spin–orbit coupling raises r²SCAN's. The code is our DFT code, but for the channel's lattice and spin–orbit shift and the glass's ε∞, which are VASP's. The optical permittivity is from r²SCAN in VASP.", "check_against_measurements": {"summary": "This method failed its check, against internal photoemission from one group on 12 channels and photoemission from seven groups on silicon. Between channels, a change in the insulator's conduction edge over the channel's valence edge was 0.68 eV off (root mean square), where 0.5 was allowed and predicting no change gives 0.70. A change of insulator was 0.69 eV off for electrons, against 0.64, and 0.87 for holes, against 0.92. Without silica, both were about twice as far off as predicting no change. Against internal photoemission, the conduction edges of insulators other than silica lay 0.5 eV too low on silicon, on average, and 0.5 eV too high on germanium. Barriers for holes were 0.7 eV too high on average, and Al₂O₃'s and HfO₂'s on silicon 0.9 to 2.3 eV too high. Nine of the alloy channels weren't compared, SiGe among them. The channel's gap, which the barrier for electrons subtracts, is unchecked, as are the density, the permittivity and the bonds.", "properties": {}}, "caveats": ["The potential feels no long-range field, and it sets where the ions near the interface end up, and so the interface's dipole. Melting eight pairs again in r²SCAN moved their mean barriers by up to 0.7 eV, and the standard errors leave that out.", "A stack has a gap if r²SCAN gives it over 0.3 eV at its one k-point. The others are averaged in, and the mean is unsound if they are the majority.", "By our own rule, a cell is partly crystallised if its cations' strongest Bragg peak is over half a perfect crystal's. Glassy ones have 0.15 to 0.4 of it, and some lie between.", "The hybrid's gaps of these glasses can miss those of real films by about 2 eV either way. Silica's is 9.9 eV against a measured 8.9 (Afanas'ev and Stesmans, 2000)."], "percent_of_stacks_with_a_gap": 100.0, "channel_gap_ev": 1.231, "values": {"electron_barrier_ev": -0.287, "hole_barrier_ev": 3.343, "insulator_gap_ev": 4.288, "density_g_cm3": 5.039, "optical_permittivity": 3.616}, "standard_errors_of_sampling": {"electron_barrier_ev": 0.071, "hole_barrier_ev": 0.092, "insulator_gap_ev": 0.096, "density_g_cm3": 0.043, "optical_permittivity": 0.036}, "standard_deviation_between_stacks_ev": 0.202, "with_the_glass_edges_from": {"r2scan": {"electron_barrier_ev": -0.951, "hole_barrier_ev": 2.183}, "hse06": {"electron_barrier_ev": -0.609, "hole_barrier_ev": 2.929}, "dielectric_dependent_pbe0_at_rest": {"electron_barrier_ev": -0.189, "hole_barrier_ev": 3.476}}, "partly_crystallised_but_counted_with_the_rest": {"stacks": "0 of 10", "cells_of_the_glass": "0 of 6"}, "definitions": "The barrier for holes is the channel's valence edge less the insulator's, and that for electrons is the insulator's conduction edge less the channel's. By our own rule, the glass's valence edge passes over one filled level for every 20 anions, which in oxides usually puts it 0.2 to 0.7 eV under the highest, and with nitrogen can put it further. Its conduction edge passes over up to as many empty levels that are spread over fewer than ten atoms.", "run_times": ["r²SCAN and HSE06 on the channel's crystal in our DFT code (8 atoms): 46 s on 16 vCPUs (Intel Xeon).", "melt, quench and vibrations of the glass with PET-MAD, 6 runs (124 atoms): 2,705 to 3,780 s each on 4 vCPUs (AMD EPYC).", "r²SCAN relaxation of the glass in our DFT code, 6 runs (124 atoms): 162 to 2,187 s each on 16 vCPUs (AMD EPYC, Intel Xeon).", "levels of the glass in our DFT code, once with HSE06 and twice with dielectric-dependent PBE0, 6 runs (124 atoms): 413 to 1,172 s each on 16 vCPUs (AMD EPYC, Intel Xeon).", "melt and quench of the insulator on the channel with PET-MAD, 10 runs (257 atoms): 794 to 1,648 s each on 16 vCPUs (AMD EPYC, Intel Xeon).", "r²SCAN relaxation of the stack in our DFT code, 10 runs (257 atoms): 194 to 905 s each on 16 vCPUs (AMD EPYC, Intel Xeon)."]}